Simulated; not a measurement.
{"formula": "Ca2Ni9Ga", "space_group": "Cmmm", "property": "relaxed structure and formation energy", "method": {"name": "r²SCAN", "program": "dft", "known_error": "On magnetic metals in our tests, it missed measured formation enthalpies by 0.08 eV per atom and volumes by 2% on average. Its competing phases and elements may have used any of our builds. Put on one zero, their energies agreed within 0.13 meV per atom in nine of ten, but about one magnetic run in fifty ended in another state."}, "notes": ["A learned potential took the relaxation's first steps, and DFT finished it. No distortion of lower symmetry was looked for, except any that an order of spins or orbitals brings, so the crystal may be unstable against one.", "The hull is built from a list of measured and predicted phases of these elements, in the same method. Most of those were relaxed by a learned potential and then loosely by DFT, which in a few left the potential's cell as it was.", "In our tests the cohesive energies of 22 transition metals missed by 0.4 eV per atom on average, and a compound carries its elements' errors in proportion.", "The states at the Fermi level are averaged over about 0.1 eV.", "A label such as Ni1 counts that element's sites, in the structure's order.", "The formation energy is relative to fcc Ca, ferromagnetic fcc Ni and α-Ga.", "Our list of phases has no other structure of this formula, so none was compared.", "r²SCAN can give a metal moments that are too large, or that the real one lacks, and can choose the wrong order."], "caution": "Some of these results are doubtful; see the notes after them.", "structure": {"cell": {"a": 4.897, "b": 8.52, "c": 7.842}, "sites": [["Ca", "4k", 0, 0, 0.2378], ["Ni", "2b", 0.5, 0, 0], ["Ni", "4e", 0.25, 0.25, 0], ["Ni", "4f", 0.25, 0.25, 0.5], ["Ni", "8n", 0, 0.3294, 0.2481], ["Ga", "2c", 0.5, 0, 0.5]], "relaxed_in": "r²SCAN", "before_relaxation": {"source": "a calculated one, made by putting other elements into a structure from the Materials Project or the Crystallography Open Database and relaxing it with the learned potential PET-OMat", "space_group": "Cmmm", "cell": {"a": 4.94, "b": 8.567, "c": 7.911}, "sites": [["Ca", "4k", 0, 0, 0.2368], ["Ni", "2b", 0.5, 0, 0], ["Ni", "4e", 0.25, 0.25, 0], ["Ni", "4f", 0.25, 0.25, 0.5], ["Ni", "8n", 0, 0.3307, 0.2489], ["Ga", "2c", 0.5, 0, 0.5]]}}, "values": {"formation_energy_eV_per_atom": -0.175, "energy_above_hull_meV_per_atom": 7, "cohesive_energy_eV_per_atom": 4.25, "band_gap_eV": 0.0, "states_at_fermi_level_per_eV_per_atom": 0.73, "unenhanced_sommerfeld_coefficient_mJ_per_K2_per_mol_of_atoms": 1.72, "density_g_per_cm3": 6.88, "volume_Å3_per_atom": 13.63, "magnetic_order": "ferromagnetic", "kind_of_order_is_decided_in_this_method": false, "net_moment_μB_per_formula_unit": 3.23, "dimensions_of_bonding": 3, "is_polar": false, "nearest_neighbours_Å": {"Ni–Ni": 2.4, "Ni–Ga": 2.45, "Ca–Ni": 2.81}, "neighbours": {"Ca": "16 Ni at 2.81 to 3.20 Å and 2 Ga at 3.20 Å", "Ni1": "8 Ni (4 at 2.43 and 4 at 2.46 Å) and 4 Ca at 3.08 Å [icosahedron]", "Ni2": "8 Ni (4 at 2.40, 2 at 2.45 and 2 at 2.46 Å) and 4 Ca at 3.08 Å [icosahedron]", "Ni3": "6 Ni (4 at 2.42 and 2 at 2.45 Å), 2 Ga at 2.46 Å and 4 Ca at 3.20 Å [distorted icosahedron]", "Ni4": "8 Ni (5 at 2.40 to 2.43 and 3 at 2.80 to 2.91 Å), 1 Ga at 2.45 Å and 3 Ca (1 at 2.81 and 2 at 2.85 Å)", "Ga": "8 Ni (4 at 2.45 and 4 at 2.46 Å) and 4 Ca at 3.20 Å [distorted icosahedron]"}, "shortest_distances_of_other_pairs_Å": {"Ca–Ca": 3.73}, "lowest_mixture_of_other_formulas": [{"formula": "CaNi4Ga", "space_group": "Cmmm", "share_of_atoms": 0.5, "formation_energy_eV_per_atom": -0.284, "structure_is_by_analogy": true}, {"formula": "Ca2Ni7", "space_group": "R-3m", "share_of_atoms": 0.375, "formation_energy_eV_per_atom": -0.105, "structure_is_from": "the Materials Project"}, {"formula": "Ni", "share_of_atoms": 0.125}], "energy_above_that_mixture_meV_per_atom": 7}, "notes_on_the_results": {"notes": ["The relaxed crystal is itself among the listed phases, one built by analogy with a form of La₂Ni₉Al.", "The magnetic order is undecided, since the lowest states are too close to rank with confidence."]}, "run_times": {"relaxation_and_ground_state": ["r²SCAN single point, 2 runs (12 atoms): 19 s (75 k-points, spin-polarised) and 21 s (320 k-points, light settings) on 4 vCPUs (AMD EPYC).", "r²SCAN single point, 14 runs: from 7 s (12 atoms, 320 k-points, spin-polarised, light settings) to 49 s (24 atoms, 300 k-points, spin-polarised) on 16 vCPUs (AMD EPYC), summing to 4.2 min.", "r²SCAN relaxation, 3 runs (12 atoms): from 10 s (600 k-points, 4 steps) to 22 s (256 k-points, spin-polarised, 5 steps) on 16 vCPUs (AMD EPYC), summing to 47 s.", "r²SCAN single point with band energies (12 atoms, 600 k-points, bands at 233 k-points, spin-polarised): 38 s on 16 vCPUs (AMD EPYC).", "Together these used 92 vCPU-minutes."]}}